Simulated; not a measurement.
{"formula": "Hf2Pd2GaBi", "space_group": "I-42d", "property": "Bader charges", "method": {"name": "r²SCAN, with Bader's analysis of the density", "program": "our DFT code", "known_error": "In our tests on over 100 crystals, our DFT code's and VASP's mean charges of an element differed by 0.01 e in the median, and by about 0.3 e at most, in perchlorates, where our DFT code's match a calculation with all the electrons."}, "notes": ["A Bader charge is not an oxidation state: in a salt it's usually smaller, and in an alloy it also counts how the atoms share the space.", "Our own script averages the atoms' charges, and gives any maximum of the density on a bond between two like atoms of a non-metal or metalloid to those atoms.", "The values leave out spin–orbit coupling.", "The remaining notes are on the crystal's structure and ground state.", "Without spin–orbit coupling, the gap in r²SCAN of a compound of Pb, Bi or Po can be far wider than the real one, as it is in PbTe and Bi₂Te₃."], "values": {"mean_charges_e": {"Hf": 1.71, "Pd": -1.45, "Ga": -0.11, "Bi": -0.41}, "mean_basin_volumes_Å3": {"Hf": 15.6, "Pd": 23.1, "Ga": 19.2, "Bi": 27.9}}, "structure": {"cell": {"a": 6.305, "c": 12.529}, "sites": [["Hf", "8c", 0, 0, 0.2428], ["Pd", "8d", 0.2382, 0.25, 0.125], ["Ga", "4a", 0, 0, 0], ["Bi", "4b", 0, 0, 0.5]], "relaxed_in": "r²SCAN", "starting_structure": "a calculated one from the Open Quantum Materials Database"}, "ground_state": {"method": "r²SCAN", "program": "our DFT code", "energy_above_hull_meV_per_atom": 11, "magnetic_order": "none"}, "run_times": {"this_property": ["Our DFT code, r²SCAN single point with Bader charges (12 atoms, 147 k-points): 34 s on 4 vCPUs (AMD EPYC)."]}}